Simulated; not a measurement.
{"formula": "Ga3AlAs4", "space_group": "P-43m", "property": "a dopant's or impurity's charge states, levels and formation energy", "of": {"defect": "interstitial Ag"}, "series": ["Guests between the atoms in Ga3AlAs4 (P-43m)", "Ag between the atoms in different crystals"], "results": {"r²SCAN": {"method": {"name": "r²SCAN supercell at one k-point, searched from several starting structures in PBEsol, corrected for its size, and set against HSE06's band edges, with the energies of the states that are stable or nearly so from a larger supercell of 96 atoms at four k-points", "program": "VASP 6.6.1 for the supercells and the alignment of the band edges, and our DFT code for the host's permittivities, gap in HSE06 and competing phases, with our own scripts for the search, the relaxations and the size correction", "known_error": "As it's run here, against 10 measured levels of interstitials (all in Si or Ge), this method was 0.08 eV off on average, or 7% of the gap (18% at worst), where guessing mid-gap is 27% off. Any that it didn't find in the gap (2) count as at its edge. That passed our mark. As it's run here, against 33 measured levels of 4d and 5d metals on a site (21 in Si or Ge), this method was 0.18 eV off on average, or 14% of the gap (35% at worst), and mostly too high, where guessing mid-gap is 26% off. Any that it didn't find in the gap (5) count as at its edge. That passed our mark. The tests of the method as it's run here weren't blind: the calculation, and our rules for which values count, were refined after results on those cases had been seen, though nothing was fitted to them. Formation energies were checked only for 8 interstitial 3d metals in Si, and were 0.43 eV (16%) from measured ones on average, and mostly too low.", "formation_energies": "They are VASP's, all lowered by 0.01 eV, which is our DFT code's difference from it on single points at a charge of +1, each with its own elements. That is because VASP's PAW files here are lighter."}, "values": {"host_band_gap_in_HSE06_eV": 1.67, "stable_charges": [1, -1], "transition_levels": [{"charges": "+1/-1", "above_valence_band_eV": 1.45, "below_conduction_band_eV": 0.22}], "formation_energy_with_fermi_level_at_valence_band_top_eV": {"+1": 1.3, "-1": 4.21}, "formation_energy_with_fermi_level_in_mid_gap_eV": 2.14, "growth_for_these_energies": {"favours_the_defect": "most", "chemical_potentials_from_elements_at_0_K_eV": {"Ag": 0.0}, "in_equilibrium_with": ["elemental Ag"]}}, "bader_charges": {"method": "Bader's partition of r²SCAN's density in our DFT code, on VASP's structures and spins, in units of e. They are usually much smaller than formal charges.", "by_the_cell's_charge": {"+1": {"guest": 0.12, "nearest_neighbours": [{"element": "Ga", "count": 3, "mean_charge": 0.74, "in_the_perfect_crystal": 0.77}, {"element": "Al", "count": 1, "mean_charge": 2.08, "in_the_perfect_crystal": 2.1}, {"element": "As", "count": 6, "mean_charge": -1.05, "in_the_perfect_crystal": -1.1}]}, "−1": {"guest": 0.02, "nearest_neighbours": [{"element": "Ga", "count": 1, "mean_charge": 0.24, "in_the_perfect_crystal": 0.77}, {"element": "As", "count": 4, "mean_charge": -1.1, "in_the_perfect_crystal": -1.1}]}}}, "second_code": {"method": "Our DFT code repeated the stable states in r²SCAN as single points on VASP's structures and spins, with its own PAW files and its own energies of the elements. It then searched each for a lower electronic state, with the spin free and the atoms held. The structures, the band edges, any change in a larger supercell and any hydrogen-like estimate are taken from the first calculation, so those aren't checked.", "levels_above_valence_band": {"(+1/−1)": {"VASP_eV": 1.45, "dft_eV": 1.47, "difference_as_percent_of_the_gap": 0.9}}, "formation_energy_from_the_elements_in_mid_gap": {"VASP_eV": 2.15, "dft_eV": 2.14, "difference_as_percent": -0.7}, "search_by_charge": {"+1": "It found no state more than 0.05 eV lower.", "−1": "It found no state more than 0.05 eV lower."}}}, "HSE06": {"method": {"name": "HSE06 supercell at one k-point, with the atoms relaxed from where r²SCAN left them after a search in PBEsol, and corrected for its size, with r²SCAN's changes of energy in a larger supercell of 96 atoms at four k-points", "program": "Our DFT code, after the semilocal runs in VASP 6.6.1, with our own scripts for the search, the relaxations and the size correction", "known_error": "As it's run here, against 9 measured levels of interstitials (all in Si or Ge), this method was 0.13 eV off on average, or 12% of the gap (28% at worst), where guessing mid-gap is 26% off. Any that it didn't find in the gap (2) count as at its edge. That missed our pass mark, since it lacked over a fifth of the levels. It gave no value for 1 more. As it's run here, against 33 measured levels of 4d and 5d metals on a site (21 in Si or Ge), this method was 0.12 eV off on average, or 10% of the gap (32% at worst), and mostly too high, where guessing mid-gap is 26% off. Any that it didn't find in the gap (6) count as at its edge. That passed our mark. The tests of the method as it's run here weren't blind: the calculation, and our rules for which values count, were refined after results on those cases had been seen, though nothing was fitted to them."}, "values": {"host_band_gap_eV": 1.67, "stable_charges": [1, -1], "transition_levels": [{"charges": "+1/-1", "above_valence_band_eV": 1.51, "below_conduction_band_eV": 0.16}]}}, "DD-RSH-CAM": {"method": {"name": "DD-RSH-CAM supercell at one k-point, with the atoms relaxed from where r²SCAN left them after a search in PBEsol, and corrected for its size, with r²SCAN's changes of energy in a larger supercell of 96 atoms at four k-points", "program": "Our DFT code, after the semilocal runs in VASP 6.6.1, with our own scripts for the search, the relaxations and the size correction", "known_error": "As it's run here, against 9 measured levels of interstitials (all in Si or Ge), this method was 0.23 eV off on average, or 20% of the gap (54% at worst), and mostly too high, where guessing mid-gap is 26% off. Any that it didn't find in the gap (2) count as at its edge. That missed our pass mark, since it lacked over a fifth of the levels. It gave no value for 1 more. As it's run here, against 31 measured levels of 4d and 5d metals on a site (21 in Si or Ge), this method was 0.17 eV off on average, or 13% of the gap (32% at worst), and mostly too high, where guessing mid-gap is 25% off. Any that it didn't find in the gap (6) count as at its edge. That passed our mark. It gave no value for 2 more. The tests of the method as it's run here weren't blind: the calculation, and our rules for which values count, were refined after results on those cases had been seen, though nothing was fitted to them."}, "values": {"host_band_gap_eV": 1.89, "stable_charges": [1, -1], "transition_levels": [{"charges": "+1/-1", "above_valence_band_eV": 1.62, "below_conduction_band_eV": 0.27}]}}}, "agreement": "The functionals r²SCAN, HSE06 and DD-RSH-CAM agree that this defect can turn positive (a donor level) or negative (an acceptor level), and that it is stable at a charge of +1 and −1. A level counts here however deep it is, and needn't dope the crystal. The one level that can be compared is (+1/−1): r²SCAN, HSE06 and DD-RSH-CAM put it 87%, 90% and 86% of the way up their gaps, and differ by 4% of the gap. These results aren't independent: the hybrids start from r²SCAN's structures and spins, or from each other's, and try no other charge, and r²SCAN takes HSE06's band edges.", "formation_energy_from_the_elements_in_mid_gap": {"about": "The guest comes from its element at 0 K, and any atom that it replaces returns to its own, so no compound limits their chemical potentials. The Fermi level is in the middle of HSE06's gap, and each method has its own lowest charge there. The elements have r²SCAN's structures and magnetic orders in each method, but for weak moments and moves worth under 0.05 eV, and any change that r²SCAN found in a larger supercell is added in each. Unless it's noted otherwise, the r²SCAN and rev-vdW-DF2 values are VASP's, shifted by our DFT code's difference from it on single points in r²SCAN. The HSE06 value comes from the same code and supercells as its levels, with no dispersion forces. The rev-vdW-DF2 value comes from single points in VASP on r²SCAN's structures and spins, at each charge within 0.5 eV of the lowest in r²SCAN. HSE06's and rev-vdW-DF2's formation energies haven't been checked against measurements.", "r²SCAN": {"program": "VASP, shifted towards our DFT code", "charge": 1, "energy_eV": 2.14}, "HSE06": {"program": "our DFT code", "charge": 1, "energy_eV": 2.03, "by_charge_with_fermi_level_at_valence_band_top_eV": {"+1": 1.19, "−1": 4.22}}, "rev-vdW-DF2": {"program": "VASP, shifted towards our DFT code", "charge": 1, "energy_eV": 2.07}, "agreement": {"on_the_sign": "they agree", "spread_eV": 0.11, "spread_as_percent_of_the_mean_size": 5}}, "explaining_quantities": {"about": "These are for the first supercell, and the charges that came out stable, except those whose energy is only an estimate. Each functional relaxes from the last one's structure, and stops once it's predicted to gain under 8 meV more (16 in r²SCAN, after its first step), so distances may be a few hundredths of an Å off its own minimum, or still the last one's. One k-point can split bonds that should be equal, by as much as 6% for a soft centre in a narrow gap, and so a splitting of that size doesn't show a real distortion. A guest's move off its site may be false too. Orbitals are Kohn–Sham ones at the supercell's one k-point, which misses the band edges, and count from that functional's own valence-band top with no correction for the cell's charge, so they aren't transition levels. The nearest atoms needn't all be bonded.", "host_band_edges_on_r²SCAN's_structure_with_the_mean_potentials_aligned": {"r²SCAN": {"valence_band_top_eV": 0.0, "conduction_band_bottom_eV": 1.28}, "HSE06": {"valence_band_top_eV": -0.18, "conduction_band_bottom_eV": 1.49}}, "host_static_permittivity_in_r²SCAN_principal_values": [12.6, 12.6, 12.6], "r²SCAN": {"moments_and_shares": "within VASP's atomic spheres", "by_charge": {"+1": {"no_atom_moved_in_this_functional": true, "nearest_atoms_Å": {"Al": [2.6], "Ga": [2.61, 2.61, 2.62], "As": [2.85, 2.86, 2.86, 2.87, 2.88, 2.89]}, "largest_move_of_a_host_atom_Å": 0.16, "the_cell's_moment_μB": 0, "highest_filled_orbital": {"eV": -0.57, "percent_on_the_guest": 7}, "lowest_empty_orbital": {"eV": 1.66, "percent_on_the_guest": 19}}, "-1": {"nearest_atoms_Å": {"As": [2.42, 2.67, 2.71, 2.71], "Ga": [2.48]}, "largest_move_of_a_host_atom_Å": 2.06, "the_cell's_moment_μB": 0, "highest_filled_orbital": {"eV": 0.51, "percent_on_the_guest": 6}, "lowest_empty_orbital": {"eV": 1.98, "percent_on_the_guest": 1}}}}, "HSE06": {"moments_and_shares": "Hirshfeld's and Voronoi's, in our DFT code", "by_charge": {"+1": {"no_atom_moved_in_this_functional": true, "nearest_atoms_Å": {"Al": [2.6], "Ga": [2.61, 2.61, 2.62], "As": [2.85, 2.86, 2.86, 2.87, 2.88, 2.89]}, "largest_move_of_a_host_atom_Å": 0.16, "the_cell's_moment_μB": 0, "highest_filled_orbital": {"eV": -0.61, "percent_on_the_guest": 3}, "lowest_empty_orbital": {"eV": 2.03, "percent_on_the_guest": 10}}, "-1": {"nearest_atoms_Å": {"As": [2.43, 2.68, 2.72, 2.72], "Ga": [2.49]}, "largest_move_of_a_host_atom_Å": 2.04, "the_cell's_moment_μB": 0, "highest_filled_orbital": {"eV": 0.57, "percent_on_the_guest": 4}, "lowest_empty_orbital": {"eV": 2.32, "percent_on_the_guest": 1}}}}, "DD-RSH-CAM": {"moments_and_shares": "Hirshfeld's and Voronoi's, in our DFT code", "by_charge": {"+1": {"nearest_atoms_Å": {"Al": [2.6], "Ga": [2.63, 2.63, 2.63], "As": [2.85, 2.86, 2.87, 2.88, 2.88, 2.89]}, "largest_move_of_a_host_atom_Å": 0.18, "the_cell's_moment_μB": 0, "highest_filled_orbital": {"eV": -0.62, "percent_on_the_guest": 2}, "lowest_empty_orbital": {"eV": 2.09, "percent_on_the_guest": 9}}, "-1": {"nearest_atoms_Å": {"As": [2.43, 2.69, 2.73, 2.73], "Ga": [2.5]}, "largest_move_of_a_host_atom_Å": 2.04, "the_cell's_moment_μB": 0, "highest_filled_orbital": {"eV": 0.63, "percent_on_the_guest": 3}, "lowest_empty_orbital": {"eV": 2.35, "percent_on_the_guest": 1}}}}}, "structure": {"host": {"relaxed_in": "r²SCAN", "relaxed_by": "our DFT code", "cell": {"a": 5.671}, "sites": [["Ga", "3c", 0, 0.5, 0.5], ["Al", "1a", 0, 0, 0], ["As", "4e", 0.2498, 0.2498, 0.2498]], "starting_structure": "an ordered model of a disordered alloy, made by putting other elements into a structure from the Materials Project or the Crystallography Open Database and relaxing it with the learned potential PET-OMat"}, "defect_in_r²SCAN": {"supercell_vectors_Å": [[-5.671, -5.671, 5.671], [-5.671, 5.671, 5.671], [-5.671, 0.0, -11.342]], "the_16_nearest_atoms_from_the_guest_by_charge_Å": {"+1": [["Al", 1.49, -1.5, -1.5], ["Ga", 1.49, 1.52, 1.51], ["Ga", -1.52, -1.5, 1.51], ["Ga", -1.53, 1.5, -1.5], ["As", 2.85, -0.01, 0.01], ["As", -0.02, -0.02, -2.86], ["As", -0.01, -2.86, 0.0], ["As", -0.01, -0.01, 2.87], ["As", -0.01, 2.88, 0.0], ["As", -2.89, -0.01, 0.0], ["Ga", 4.27, 1.41, -1.4], ["Ga", 1.39, 1.42, -4.27], ["Ga", 1.42, -4.26, 1.44], ["Ga", 4.25, -1.44, 1.45], ["Al", 1.42, -1.43, 4.27], ["Ga", -1.45, -4.26, -1.43]], "-1": [["As", 1.39, -1.4, -1.4], ["Ga", -1.42, 1.47, 1.4], ["As", -1.67, -1.27, 1.66], ["As", -1.68, 1.72, -1.26], ["As", 1.24, 1.72, 1.69], ["Al", 2.62, 0.24, -2.63], ["Ga", 2.65, -2.64, 0.23], ["Ga", -0.24, -2.64, -2.67], ["Al", 2.6, 0.27, 3.08], ["Al", -3.08, 0.27, -2.6], ["Ga", -0.26, -2.62, 3.08], ["Ga", -3.09, -2.63, 0.25], ["Ga", 2.6, 3.11, 0.24], ["Ga", -0.24, 3.11, -2.61], ["Al", -3.07, 0.24, 3.05], ["Ga", -0.18, 3.15, 3.15]]}}}, "notes": {"on all the methods": ["Charges from +3 to −1 were calculated, in a supercell of 48 atoms whose images lie 9.8 Å apart. There, at one mean-value k-point, away from Γ, VASP relaxed 83 defect structures with PBEsol, and then, with r²SCAN, the best at each charge that the defect held. A relaxation stops, often at its first step in the second functional, once it is predicted to gain under 4 meV more in the first or 8 meV in the second (16 after its first step), and that gain is counted. One that runs out of steps may have up to 50 meV left. The size correction (after Kumagai and Oba) uses a static permittivity of 12.6. Of the structures in PBEsol, 52 began from random places, at charges of +1, 0 and −1, and one of these came to no usable end. An earlier best structure at each such charge was also relaxed further in PBEsol, towards a tolerance of 0.2 meV. Where PBEsol left other forms near the best there, the lowest few were relaxed in r²SCAN too. Last, three in PBEsol began from the best structure of a nearby charge. That stage, with its finds carried to nearby charges, lowered the first supercell's own state by 1.06 eV at −1.", "Only its likeliest places and some random ones were calculated, so a lower one may have been missed.", "A guest that takes a host atom's site, and leaves that atom between the others, can count as this defect too, but the search often misses such forms. The values aren't compared with those of the two as separate defects, which may cost less.", "At a charge of −1 it has in effect taken one Ga's site in the first supercell, so the atom without a site is the host's.", "Only the nearest neighbours are listed, so longer bonds may be left out.", "Every value leaves out spin–orbit coupling, which in r²SCAN narrows the host's gap by 0.10 eV (8%).", "The host was relaxed with its symmetry kept. On a coarser k-mesh that both codes took, VASP's gap with the supercell's PAW files differs from our DFT code's in HSE06 by −0.017 eV (−1.0%), and in DD-RSH-CAM by −0.084 eV (−4.5%). The conduction-band bottom is set by our DFT code's gap, so depths below it from VASP's cells would change by as much against VASP's own.", "DD-RSH-CAM's share of exact exchange comes from the electronic permittivity in r²SCAN, and wasn't made self-consistent. Fitted to the screening in the random-phase approximation on r²SCAN's bands, its inverse range is 1.20 Å⁻¹.", "The search can still miss a lower structure. In 91 settled defects of a random sample, twelve further random starting structures at each charge that they held lowered the least energy at some Fermi level by over 0.1 eV in 11, in r²SCAN's first supercell. The median of those falls was 0.4 eV (17% of the gap), and the largest 1.9 eV. Counting unstable charges too, 27 of 424 states fell by over 0.1 eV. This record's search had one more round than was tested there, and how often that still misses a structure wasn't measured.", "To scale any error here, 0.1 eV is 6% of this crystal's gap in HSE06. The tests and other runs of ours that the methods' notes cite mostly used earlier builds of the programs."], "on r²SCAN": ["Aligned by the mean electrostatic potential, HSE06's valence-band top lies 0.18 eV below r²SCAN's, and its conduction-band bottom 0.21 eV above r²SCAN's, whose gap is 1.28 eV with the supercell's settings. Unless it is said below, a deep level stays put while those edges move, so its depth changes by that edge's shift.", "With r²SCAN, VASP also relaxed the states that are stable or nearly so in a larger supercell, of 96 atoms whose images lie 13.9 Å apart, and corrected them likewise. That changed their energies by −0.01 eV at +1, +0.10 eV at 0 and −0.10 eV at −1. In that cell they and the perfect crystal were last relaxed with four k-points in place of one, which by itself changed their energies by up to 0.05 eV, except that a state with a trapped or a widely spread carrier kept one, and takes that change from a state without it. The results include those changes, while the structures are the first cell's. Any other charge takes the change of the nearest one that was repeated. Counting from the valence-band top, the first cell alone gave (+1/−1) at 1.50 eV.", "The level (+1/−1) takes more than one electron at once (negative U), and there the charge 0 lies 0.21 eV higher by a hydrogen-like estimate.", "At a charge of +1, it has 1 Al at 2.60 Å, 3 Ga at 2.61 Å and 6 As at 2.85 to 2.89 Å. At a charge of −1, it has 4 As at 2.42 to 2.71 Å and 1 Ga at 2.48 Å, and one Ga atom has moved 2.1 Å away from it.", "Where Ag has a partly filled d or f shell, its levels are less sure, since r²SCAN misplaces such a shell.", "The chemical potentials rest on energies at 0 K in r²SCAN, by our DFT code, of the elements, the host and any competing phases, each relaxed within its symmetry and searched for lower magnetic states in small cells. Those phases were picked from lists of known and predicted crystals by earlier calculations and learned potentials' estimates, so one may have been missed. Unmeasured cells that seem to be only the host with a little of the guest weren't counted."], "on HSE06": ["Our DFT code then relaxed the perfect cell and three of the defect's structures in HSE06, on the same lattice. The perfect cell's atoms hardly moved. The valence-band top and the gap of 1.67 eV are HSE06's by our DFT code for the crystal's own cell, whose atoms were relaxed likewise, but on a k-mesh and with its symmetry kept. That hardly changed the gap.", "At each structure's end our DFT code searched for a lower electronic state, with the net spin free. The atoms were held in that search, so it can miss a state that is lower only once they have moved. For the states that count it found none more than 0.03 eV lower.", "With r²SCAN, VASP also relaxed the states that are stable or nearly so in a larger supercell, of 96 atoms whose images lie 13.9 Å apart, and corrected them likewise. That changed their energies by −0.01 eV at +1, +0.10 eV at 0 and −0.10 eV at −1. In that cell they and the perfect crystal were last relaxed with four k-points in place of one, which by itself changed their energies by up to 0.05 eV, except that a state with a trapped or a widely spread carrier kept one, and takes that change from a state without it. HSE06 wasn't run in that cell, and its energies at those charges are given the same changes. Any other charge takes the change of the nearest one that was repeated.", "As the Fermi level rises through the gap, the defect's charge goes from +1 to −1. (+1/−1) lies 1.51 eV above the valence-band top and 0.16 eV below the conduction-band bottom. It takes more than one electron at once (negative U), and there the charge 0 lies 0.15 eV higher by a hydrogen-like estimate.", "Counting from the valence-band top, the study from r²SCAN's energies, in the same gap, has (+1/−1) at 1.45 eV.", "At a charge of +1, it has 1 Al at 2.60 Å, 3 Ga at 2.61 Å and 6 As at 2.85 to 2.89 Å. At a charge of −1, it has 4 As at 2.43 to 2.72 Å and 1 Ga at 2.49 Å, and one Ga atom has moved 2.0 Å away from it.", "The defect's own relaxation in HSE06 gained 0.00 eV at +1, 0.01 eV at 0 and 0.01 eV at −1.", "Where Ag has a partly filled d or f shell, its levels are less sure, since its starting structures and spins come from semilocal functionals, and a hybrid too can misplace such a shell."], "on DD-RSH-CAM": ["Our DFT code then relaxed the perfect cell and three of the defect's structures in DD-RSH-CAM, on the same lattice. The perfect cell's atoms moved by up to 0.01 Å, which gained 0.01 eV, and the defect's structures were given the same moves beforehand. The valence-band top and the gap of 1.89 eV are DD-RSH-CAM's by our DFT code for the crystal's own cell, whose atoms were relaxed likewise, but on a k-mesh and with its symmetry kept. That widened the gap by 0.01 eV. DD-RSH-CAM's share of exact exchange falls from 100% at short range to 9% at long range, which is the inverse of the crystal's electronic permittivity, and is half way between at 0.4 Å.", "At each structure's end our DFT code searched for a lower electronic state, with the net spin free. The atoms were held in that search, so it can miss a state that is lower only once they have moved. For the states that count it found none more than 0.03 eV lower.", "With r²SCAN, VASP also relaxed the states that are stable or nearly so in a larger supercell, of 96 atoms whose images lie 13.9 Å apart, and corrected them likewise. That changed their energies by −0.01 eV at +1, +0.10 eV at 0 and −0.10 eV at −1. In that cell they and the perfect crystal were last relaxed with four k-points in place of one, which by itself changed their energies by up to 0.05 eV, except that a state with a trapped or a widely spread carrier kept one, and takes that change from a state without it. DD-RSH-CAM wasn't run in that cell, and its energies at those charges are given the same changes. Any other charge takes the change of the nearest one that was repeated.", "As the Fermi level rises through the gap, the defect's charge goes from +1 to −1. (+1/−1) lies 1.62 eV above the valence-band top and 0.27 eV below the conduction-band bottom. It takes more than one electron at once (negative U), and there the charge 0 lies 0.26 eV higher by a hydrogen-like estimate.", "Counting from the valence-band top, the study from r²SCAN's energies, in HSE06's gap of 1.7 eV, has (+1/−1) at 1.45 eV. That puts (+1/−1) 0.22 eV below HSE06's conduction-band bottom.", "At a charge of +1, it has 1 Al at 2.60 Å, 3 Ga at 2.63 Å and 6 As at 2.85 to 2.89 Å. At a charge of −1, it has 4 As at 2.43 to 2.73 Å and 1 Ga at 2.50 Å, and one Ga atom has moved 2.0 Å away from it.", "The defect's own relaxation in DD-RSH-CAM gained 0.01 eV at +1, 0.01 eV at 0 and 0.02 eV at −1.", "Where Ag has a partly filled d or f shell, its levels are less sure, since its starting structures and spins come from semilocal functionals, and a hybrid too can misplace such a shell."]}, "run_times": ["HSE06 single point, with a search for lower states, in our DFT code (48 atoms): 146 s on 8 vCPUs (AMD EPYC).", "HSE06 relaxation, with a search for lower states, in our DFT code, 4 runs (48 to 49 atoms): 74 to 360 s each on 8 vCPUs (AMD EPYC).", "HSE06 band edges of the host in our DFT code, 2 runs (8 atoms): 8 to 12 s each on 16 vCPUs (AMD EPYC).", "HSE06 relaxation of the host's own cell in our DFT code (8 atoms): 14 s on 8 vCPUs (AMD EPYC).", "DD-RSH-CAM single point, with a search for lower states, in our DFT code (48 atoms): 524 s on 8 vCPUs (Intel Xeon).", "DD-RSH-CAM relaxation, with a search for lower states, in our DFT code, 4 runs (48 to 49 atoms): 177 to 1,690 s each on 8 vCPUs (AMD EPYC, Intel Xeon).", "DD-RSH-CAM band edges of the host in our DFT code, 2 runs (8 atoms): 10 to 13 s each on 16 vCPUs (AMD EPYC).", "DD-RSH-CAM relaxation of the host's own cell in our DFT code (8 atoms): 29 s on 8 vCPUs (Intel Xeon).", "HSE06 single point of a reference in our DFT code (1 atoms): 9 s on 8 vCPUs (AMD EPYC).", "r²SCAN single point, with a search for lower states, in our DFT code, 3 runs (48 to 49 atoms): 37 to 148 s each on 8 vCPUs (AMD EPYC, Intel Xeon).", "r²SCAN single point of a reference in our DFT code (1 atoms): 5 s on 8 vCPUs (AMD EPYC)."]}